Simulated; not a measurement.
{"formula": "FeCo", "space_group": "Cmmm", "property": "electric field gradients and quadrupole couplings", "method": {"name": "r²SCAN", "program": "dft", "known_error": "In our tests on 74 crystals, none a known magnet or with a U, 83 quadrupole couplings lay typically 10% from the measured ones, but small ones can be far off, and in four salts with nearly degenerate d orbitals Fe's Mössbauer splittings were mostly 1.6 to 3 times too large."}, "notes": ["The gradients are for atoms at rest. Vzz is the tensor's principal value of largest size. A coupling is the size of eQVzz/h, for the isotope's tabulated quadrupole moment Q (Stone, IAEA, INDC(NDS)-0833, 2021). A site's number counts its element's sites in the structure's order.", "The gradients are those of the magnetic state, whose order, uneven filling of the orbitals or slight distortion can give a site a gradient or an asymmetry that the structure's symmetry forbids. Where it makes a site's atoms differ, the largest is given. An NQR line leaves out the hyperfine field of that order, which would split it.", "The remaining notes are on the crystal's structure and ground state.", "r²SCAN puts the magnetic metals Cr, Fe and Co too low in energy beside many of their compounds, so one that has been made can seem unstable, most of all where that element is among its competing phases.", "r²SCAN can give a metal moments that are too large, or that the real one lacks, and can choose the wrong order."], "caution": "Some of these results are doubtful; see the notes after them.", "values": {"sites": {"Fe1": {"Vzz_1e21_V_per_m2": 2.47, "asymmetry": 0.11}, "Fe2": {"Vzz_1e21_V_per_m2": 1.48, "asymmetry": 0.31}, "Co1": {"Vzz_1e21_V_per_m2": -2.47, "asymmetry": 0.62, "Vzz_axis": "along a", "isotope": "59Co", "quadrupole_coupling_size_MHz": 25.1, "highest_NQR_line_MHz": 5.16}, "Co2": {"Vzz_1e21_V_per_m2": -1.09, "asymmetry": 0.65, "Vzz_axis": "along a", "isotope": "59Co", "quadrupole_coupling_size_MHz": 11.0, "highest_NQR_line_MHz": 2.26}}}, "structure": {"cell": {"a": 4.004, "b": 12.051, "c": 2.828}, "sites": [["Fe", "2a", 0, 0, 0], ["Fe", "4j", 0, 0.1685, 0.5], ["Co", "2c", 0.5, 0, 0.5], ["Co", "4i", 0, 0.3342, 0]], "relaxed_in": "r²SCAN", "starting_structure": "a calculated one from the Alexandria database"}, "ground_state": {"method": "r²SCAN", "program": "dft", "energy_above_hull_meV_per_atom": 68, "magnetic_order": "ferromagnetic"}, "notes_on_the_results": {"notes": ["By Löwdin's projections, Co1's d orbitals hold 7.72 electrons, and dxy + dx²−y² − (dxz + dyz)/2 − dz² is −0.07, with z along the axis of Vzz; Co2's d orbitals hold 7.75 electrons, and dxy + dx²−y² − (dxz + dyz)/2 − dz² is −0.04, with z along the axis of Vzz. These counts move charge from anions to cations, so they compare only between sites with like neighbours, and to about 0.03 electron. A positive imbalance makes Vzz more positive, but uneven p orbitals, which aren't counted, often outweigh it.", "At Fe1 and Fe2, a coarser mesh of k-points may change the gradient by up to a quarter, or by 0.04 × 10²¹ V/m² where it is small.", "The remaining notes are on the crystal's structure and ground state.", "The crystal lies 68 meV per atom above another structure of this formula, a measured one (COD 9004229) in space group Pm-3m."]}, "run_times": {"this_property": ["r²SCAN single point with electric field gradients, 2 runs (6 atoms, spin-polarised): 57 s (2,688 k-points) and 1.9 min (5,700 k-points) on 16 vCPUs (Intel Xeon).", "r²SCAN single point (6 atoms, 1,152 k-points, spin-polarised): 1.9 min on 4 vCPUs (Intel Xeon).", "Together these used 54 vCPU-minutes."]}}